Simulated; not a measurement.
{"formula": "Y3NiGa3Sn2", "space_group": "P-62m", "property": "Bader charges", "method": {"name": "r²SCAN, with Bader's analysis of the density", "program": "our DFT code", "known_error": "In our tests on over 100 crystals, our DFT code's and VASP's mean charges of an element differed by 0.01 e in the median, and by about 0.3 e at most, in perchlorates, where our DFT code's match a calculation with all the electrons."}, "notes": ["A Bader charge is not an oxidation state: in a salt it's usually smaller, and in an alloy it also counts how the atoms share the space.", "Our own script averages the atoms' charges, and gives any maximum of the density on a bond between two like atoms of a non-metal or metalloid to those atoms.", "Electrons between the atoms, as in an electride, count as an atom's unless the density has a maximum there.", "The values leave out spin–orbit coupling."], "structure": {"cell": {"a": 7.264, "c": 4.251}, "sites": [["Y", "3f", 0.3757, 0, 0], ["Ni", "1a", 0, 0, 0], ["Ga", "3g", 0.7829, 0, 0.5], ["Sn", "2d", "1/3", "2/3", 0.5]], "relaxed_in": "r²SCAN", "starting_structure": "a calculated one from the Alexandria database"}, "values": {"mean_charges_e": {"Y": 1.58, "Ni": -0.86, "Ga": -0.36, "Sn": -1.4}, "mean_basin_volumes_Å3": {"Y": 16.7, "Ni": 17.3, "Ga": 20.5, "Sn": 32.7}}, "ground_state": {"method": "r²SCAN", "program": "our DFT code", "energy_above_hull_meV_per_atom": 75, "magnetic_order": "none"}, "run_times": {"this_property": ["Our DFT code, r²SCAN single point with Bader charges (9 atoms, 588 k-points): 44 s on 4 vCPUs (AMD EPYC)."]}}